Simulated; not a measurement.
{"formula": "MoO(OH)", "space_group": "P2_1/m", "property": "refractive index and optical absorption", "method": {"name": "r²SCAN+U+rVV10 by independent particles, moved to HSE06's gap, without excitons, local fields, phonons or spin–orbit coupling", "program": "dft", "known_error": "We have no test on magnets, and in our tests on 54 other crystals with direct gaps over 1.2 eV, it missed the refractive index measured below the gap by 3% on average."}, "notes": ["In a magnet one shift for all transitions is crude, and those within an ion's own shell, which colour many such crystals, are missing. Local fields would lower the index and the absorption most for light polarised perpendicular to its layers. In our tests on four layered semiconductors, that index less the one within the layers was 0.2 to 0.6 too high, so a large birefringence may be half the real one, and a small one many times too small or of the wrong sign.", "The onsets share the error of HSE06's gap. In our one test on a magnet of a 4d or 5d metal HSE06's gap was about 2 eV wider than the measured one, and in 44 magnetic insulators of 3d metals it missed by 0.7 eV on average.", "The remaining notes are on the crystal's structure and ground state.", "r²SCAN+U+rVV10 can choose the wrong magnetic order, or give one to a crystal that really has none."], "caution": "Some of these results are doubtful; see the notes after them.", "values": {"refractive_index_at_long_wavelengths": 2.1, "electronic_permittivity": 4.4, "refractive_index_at_589_nm": 2.17, "refractive_index_at_589_nm_by_polarisation": {"perpendicular to the bc plane": 2.1, "along b": 2.19, "along c": 2.21}, "birefringence_at_long_wavelengths": 0.086, "birefringence_at_589_nm": 0.11, "abbe_number": 21, "onset_of_direct_absorption_at_1_per_μm_eV": 3.4, "onset_above_band_gap_eV": 0.51, "onset_of_direct_absorption_at_10_per_μm_eV": 4.03, "direct_absorption_at_589_nm_per_μm": 0, "efficiency_of_an_ideal_solar_cell_0.5_μm_thick_by_direct_absorption_percent": 3.0}, "structure": {"cell": {"a": 4.877, "b": 3.303, "c": 5.554, "beta": 111.36}, "sites": [["Mo", "2e", 0.003, 0.25, 0.2433], ["O", "2e", 0.2274, 0.25, 0.661], ["O", "2e", 0.7752, 0.25, 0.8392], ["H", "2e", 0.4568, 0.25, 0.7361]], "relaxed_in": "r²SCAN+U+rVV10 (U = 2.7 eV on Mo)", "starting_structure": "a calculated one from the Alexandria database"}, "ground_state": {"method": "r²SCAN+U+rVV10", "program": "dft", "energy_above_hull_meV_per_atom": 0, "magnetic_order": "antiferromagnetic"}, "notes_on_the_results": {"notes": ["Every transition is moved down by 0.52 eV, which makes the least direct gap 2.91 eV, as in HSE06. The band gap in HSE06 is 2.89 eV, and without phonons nothing is absorbed between the two.", "The transition across r²SCAN+U+rVV10's least direct gap is weak: its Kane energy 2|p|²/m is 0.11 eV, as a mean over polarisations. No transition at that point up to 3.0 eV higher has a mean Kane energy of 1 eV.", "Direct absorption that is under 1 per μm, but can still matter in a thick piece, begins at the least direct gap of 2.91 eV.", "Some polarisation reaches 1 per μm at 2.98 eV, and at 3.62 eV all of them do, a spread of 0.64 eV. The first polarisation lies at 21° from a and the last along b, 90° apart.", "Up to 10 eV, the mean ε₂, smoothed by 0.1 eV, has peaks of 2.0 at 5.1 eV, 6.5 at 6.9 eV and 7.0 at 8.6 eV.", "Sunlight (AM1.5G) offers 2.5 mA/cm² above the band gap of 2.89 eV, of which a film 500 nm thick on a mirror, with no reflection at its front, absorbs 1.3. With only the radiative loss of a perfect absorber with that gap, a film's efficiency would be 3.0%.", "HSE06 can hold up moments and open a false gap in a compound of a 4d or 5d metal that is really a metal, as many ruthenates and molybdates are.", "The remaining notes are on the crystal's structure and ground state.", "A U works against bonds between atoms of Mo or W, and favours moments in their place. In this crystal, atoms of Mo or W have moments, and their polyhedra share edges or faces. Not all such neighbours really bond. But if these do, their moments, their couplings and the gap may be false, and a form with shorter bonds may be more stable. An oxide may also seem much more stable than it is: of 36 with such moments, the U lowered the energy above the hull in 28, and by over 100 meV per atom in 11.", "The gap in r²SCAN+U+rVV10 may be too narrow, but a U on Mo or W can also open a gap in a crystal that is really a metal."]}, "run_times": {"this_property": ["HSE06 single point with band energies (16 atoms, 32 k-points, bands at 7 k-points, spin-polarised): 16 s on 16 vCPUs (AMD EPYC).", "PBEsol+U single point (16 atoms, 18 k-points, spin-polarised): 5 s on 4 vCPUs (AMD EPYC).", "HSE06 single point (16 atoms, 32 k-points, spin-polarised): 15 s on 16 vCPUs (AMD EPYC).", "r²SCAN+U+rVV10 single point with independent-particle optics (16 atoms, 252 k-points, 126-point k-mesh for the optics, 115 bands, k·p interpolation between the k-points, spin-polarised): 42 s on 16 vCPUs (AMD EPYC).", "r²SCAN+U+rVV10 single point with independent-particle optics (16 atoms, 252 k-points, 1 k-point for the optics, 44 empty bands, spin-polarised): 24 s on 16 vCPUs (AMD EPYC).", "Together these used 26 vCPU-minutes."]}}